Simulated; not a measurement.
{"formula": "BiTeSe4", "space_group": "P2/m", "property": "relaxed structure and formation energy", "method": {"name": "r²SCAN+rVV10", "program": "dft", "known_error": "On layered crystals in our tests, it missed measured formation enthalpies by 0.08 eV per atom and volumes by 1.9% on average. Its competing phases and elements may have used any of our builds. Put on one zero, their energies agreed within 0.13 meV per atom in nine of ten, but about one magnetic run in fifty ended in another state."}, "notes": ["A learned potential took the relaxation's first steps, and DFT finished it. No distortion of lower symmetry was looked for, except any that an order of spins or orbitals brings, so the crystal may be unstable against one.", "The values with spin–orbit coupling rest on a further run, with no atom moved. All the others leave it out. In our tests on four compounds of Pb, formation energies lay 0.12 eV per atom below measured enthalpies on average without the coupling, and 0.03 below with it.", "The hull is built from a list of measured and predicted phases of these elements, in the same method. Most of those were relaxed by a learned potential and then loosely by DFT, which in a few left the potential's cell as it was.", "Without spin–orbit coupling, which lowers free atoms of Tl, Pb, Bi and Po, the cohesive energy is too high.", "The states at the Fermi level are averaged over about 0.1 eV.", "A label such as Se1 counts that element's sites, in the structure's order.", "The formation energy is relative to rhombohedral Bi, trigonal Te and trigonal Se.", "Our list of phases has no other structure of this formula, so none was compared."], "structure": {"cell": {"a": 6.545, "b": 3.935, "c": 6.879, "beta": 110.63}, "sites": [["Bi", "1a", 0, 0, 0], ["Te", "1f", 0, 0.5, 0.5], ["Se", "2m", 0.2764, 0, 0.749], ["Se", "2n", 0.2802, 0.5, 0.2722]], "relaxed_in": "r²SCAN+rVV10", "before_relaxation": {"source": "a calculated one from the Alexandria database", "space_group": "P2/m", "cell": {"a": 6.796, "b": 3.98, "c": 6.993, "beta": 112.2}, "sites": [["Bi", "1a", 0, 0, 0], ["Te", "1f", 0, 0.5, 0.5], ["Se", "2m", 0.2692, 0, 0.7551], ["Se", "2n", 0.2738, 0.5, 0.2799]]}}, "values": {"formation_energy_eV_per_atom": -0.094, "energy_above_hull_meV_per_atom": 96, "cohesive_energy_eV_per_atom": 2.74, "band_gap_eV": 0.0, "states_at_fermi_level_per_eV_per_atom": 0.5, "unenhanced_sommerfeld_coefficient_mJ_per_K2_per_mol_of_atoms": 1.18, "density_g_per_cm3": 6.53, "volume_Å3_per_atom": 27.63, "magnetic_order": "none", "formation_energy_with_spin_orbit_eV_per_atom": -0.045, "band_gap_with_spin_orbit_eV": 0.0, "states_at_fermi_level_with_spin_orbit_per_eV_per_atom": 0.5, "dimensions_of_bonding": 2, "is_polar": false, "nearest_neighbours_Å": {"Te–Se": 2.8, "Bi–Se": 2.88}, "neighbours": {"Bi": "6 Se (4 at 2.88 and 2 at 2.91 Å) [BiSe₆ octahedron, angles 86 to 94°]", "Te": "6 Se (2 at 2.80 and 4 at 2.81 Å) [TeSe₆ octahedron, angles 86 to 94°]", "Se1": "2 Te at 2.81 Å and 1 Bi at 2.91 Å", "Se2": "1 Te at 2.80 Å and 2 Bi at 2.88 Å"}, "shortest_distances_of_other_pairs_Å": {"Bi–Bi": 3.93}, "lowest_mixture_of_other_formulas": [{"formula": "TeSe2", "space_group": "C2", "share_of_atoms": 0.5, "formation_energy_eV_per_atom": -0.014, "structure_is_from": "the Materials Project"}, {"formula": "Bi2Se3", "space_group": "R-3m", "share_of_atoms": 0.417, "formation_energy_eV_per_atom": -0.439, "structure_is_from": "the Materials Project"}, {"formula": "Se", "share_of_atoms": 0.083}], "energy_above_that_mixture_meV_per_atom": 96}, "notes_on_the_results": {"notes": ["Through its 6 Se, Bi shares edges with 2 Bi and 4 Te. Through its 6 Se, Te shares edges with 4 Bi and 2 Te.", "The strongest bonds, judged by their lengths, form layers, and the shortest contact between those is Se–Se at 3.43 Å.", "No moments survive from a start with parallel spins."]}, "run_times": {"relaxation_and_ground_state": ["The learned potential PET-MAD, first guess at the structure, which DFT may not use (6 atoms): 15 s on 4 vCPUs (AMD EPYC).", "r²SCAN+rVV10 single point, 2 runs (6 atoms): 11 s (54 k-points, spin-polarised) and 14 s (200 k-points, light settings) on 4 vCPUs (AMD EPYC).", "r²SCAN+rVV10 single point (6 atoms, 200 k-points, spin-polarised, light settings): 9 s on 16 vCPUs (AMD EPYC).", "r²SCAN+rVV10 relaxation, 2 runs (6 atoms, 7 steps): 14 s (240 k-points) and 26 s (560 k-points) on 16 vCPUs (AMD EPYC).", "r²SCAN+rVV10 single point with band energies (6 atoms, 250 k-points, bands at 381 k-points): 23 s on 16 vCPUs (Intel Xeon).", "r²SCAN+rVV10 single point with density of states (6 atoms, 120 k-points, 960-point k-mesh for the density of states): 11 s on 16 vCPUs (AMD EPYC).", "r²SCAN+rVV10+SOC single point with density of states (6 atoms, 120 k-points, 960-point k-mesh for the density of states): 21 s on 16 vCPUs (AMD EPYC).", "Together these used 30 vCPU-minutes."]}}